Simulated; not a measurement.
{"material": "K(110) on PtSi(011) (MnP structure)", "family": "metal films on silicides and a germanide", "design": {"metal": "K(110)", "substrate": "PtSi(011)"}, "interface": "K(110) on PtSi(011) (MnP structure)", "metal_structure": "bcc", "model": "A clean film on a clean face, at 0 K. It is strained to a common cell with at least six of its atoms to a layer, and never to a smaller one or a multiple of that, even where the two lattices match, so it usually meets the face at many different sites. The work of adhesion is the work to part them, or twice the metal's surface energy if that is less. The contact angle follows from it by the Young–Dupré equation.", "method": "r²SCAN+rVV10 with PAW at 450 eV, in the DFT code. The learned potential PET-MAD searched for the face's reconstruction and the film's placing, and DFT relaxed the lowest that it found, with the ceramic's lower half held and the film's outer layers rigid. There is no dipole correction. Each material's crystal and surface energy, and an insulator's band edges, were calculated once beforehand, and aren't among this design's timed runs.", "check_against_measurements": {"summary": "No measurement of wetting was found for these crystals, so the values are unchecked. On insulating oxides and halides, the same method's changes were 0.73 J/m² off, against 0.84 for predicting none.", "properties": {}}, "caution": "Some of these results are doubtful; see the notes after them.", "work_of_adhesion_J_per_m2": 0.26, "work_to_part_J_per_m2": 1.41, "work_to_part_before_sides_relax_J_per_m2": 1.6, "work_to_part_by_PET_MAD_J_per_m2": 1.16, "given_back_as_sides_relax_J_per_m2": {"film": 0.16, "ceramic": 0.03}, "contact_angle_degrees": 0, "metal_surface_energy_J_per_m2": 0.13, "ceramic_surface_energy_mean_of_both_faces_J_per_m2": 1.5, "first_layer_above_highest_ceramic_atom_angstrom": 1.86, "first_layer_to_nearest_ceramic_atom": {"K–Si": {"least_angstrom": 3.3, "mean_angstrom": 3.32, "film_atoms": 6, "film_atoms_near_the_least": 6, "near_means_within_angstrom": 0.35}, "K–Pt": {"least_angstrom": 3.2, "mean_angstrom": 3.22, "film_atoms": 6, "film_atoms_near_the_least": 6, "near_means_within_angstrom": 0.35}}, "in_the_top_angstrom_of_a_cell_of_the_bare_face": "2 Si and 2 Pt", "area_angstrom2": 116.6, "film_principal_strains": [0.0284, -0.0489], "angle_as_laid_between_film_shortest_in_plane_bond_and_face_shortest_repeat_degrees": 31.8, "k_mesh": [3, 2, 1], "crystals": ["PtSi is indexed in Pnma, with a = 5.602 Å, b = 3.598 Å, c = 5.934 Å, as DFT relaxed it. It started from the Crystallography Open Database's entry 2106969, which PET-MAD relaxed first."], "structure_relaxed_by_PET_MAD": {"cell_angstrom": [[5.602, 6.94, 0.0], [-11.204, 6.94, 0.0], [0.0, 0.0, 32.876]], "elements": ["Si", "Si", "Si", "Si", "Si", "Si", "Pt", "Pt", "Pt", "Pt", "Pt", "Pt", "Pt", "Pt", "Pt", "Pt", "Pt", "Pt", "Si", "Si", "Si", "Si", "Si", "Si", "Si", "Si", "Si", "Si", "Si", "Si", "Pt", "Pt", "Pt", "Pt", "Pt", "Pt", "Pt", "Pt", "Pt", "Pt", "Pt", "Pt", "Si", "Si", "Si", "Si", "Si", "Si", "Si", "Si", "Si", "Si", "Si", "Si", "Pt", "Pt", "Pt", "Pt", "Pt", "Pt", "Pt", "Pt", "Pt", "Pt", "Pt", "Pt", "Si", "Si", "Si", "Si", "Si", "Si", "K", "K", "K", "K", "K", "K", "K", "K", "K", "K", "K", "K", "K", "K", "K", "K", "K", "K", "K", "K", "K", "K", "K", "K"], "positions_angstrom": [[-3.781, 9.921, 5.501], [1.821, 2.981, 5.501], [-3.781, 2.981, 5.501], [-10.222, 6.449, 5.5], [0.982, 6.449, 5.5], [-4.62, 6.449, 5.5], [-2.814, 11.982, 6.463], [2.788, 5.042, 6.463], [-2.814, 5.042, 6.463], [-5.586, 8.509, 6.464], [0.016, 1.569, 6.464], [0.016, 8.509, 6.464], [-5.563, 4.416, 6.581], [-5.563, 11.356, 6.581], [0.04, 4.416, 6.581], [-2.838, 7.888, 6.579], [-8.44, 7.888, 6.579], [2.764, 7.888, 6.579], [-1.79, 9.931, 7.358], [-7.392, 9.931, 7.358], [-1.79, 2.991, 7.358], [-6.612, 6.46, 7.358], [4.593, 6.46, 7.358], [-1.009, 6.46, 7.358], [-3.863, 11.59, 8.529], [1.74, 4.65, 8.529], [-3.863, 4.65, 8.529], [-4.541, 8.12, 8.53], [-10.143, 8.12, 8.53], [1.061, 8.12, 8.53], [-8.436, 6.689, 9.333], [2.769, 6.689, 9.333], [-2.833, 6.689, 9.333], [-5.57, 10.158, 9.333], [0.032, 3.218, 9.333], [0.032, 10.158, 9.333], [-5.63, 6.131, 9.614], [-5.63, 13.07, 9.612], [-0.029, 6.132, 9.61], [-2.773, 9.603, 9.613], [-8.375, 9.603, 9.614], [-2.773, 2.662, 9.61], [-7.36, 4.696, 10.491], [-7.358, 11.637, 10.49], [-1.761, 4.697, 10.484], [-1.046, 8.167, 10.489], [-6.647, 8.166, 10.488], [-1.045, 1.226, 10.487], [-9.408, 6.344, 11.662], [1.798, 6.348, 11.658], [-3.806, 6.345, 11.662], [-4.602, 9.814, 11.665], [1.005, 2.876, 11.656], [-4.604, 2.873, 11.663], [-2.766, 8.395, 12.356], [-8.368, 8.396, 12.359], [2.837, 8.398, 12.352], [-5.642, 11.862, 12.362], [-0.041, 4.925, 12.346], [-5.641, 4.922, 12.363], [-0.015, 7.768, 12.603], [-5.617, 7.765, 12.602], [-0.011, 0.828, 12.599], [-2.788, 11.241, 12.608], [2.812, 4.302, 12.603], [-2.791, 4.302, 12.6], [-7.476, 6.405, 13.556], [3.737, 6.412, 13.551], [-1.872, 6.402, 13.561], [-0.936, 9.868, 13.558], [-6.557, 9.864, 13.555], [-0.93, 2.94, 13.541], [-10.455, 12.442, 15.395], [-3.529, 15.818, 15.486], [-14.693, 15.883, 15.445], [-8.99, 15.903, 15.473], [-16.259, 19.258, 15.511], [-10.611, 19.319, 15.508], [-6.26, 14.578, 19.656], [-6.813, 9.864, 19.625], [-10.035, 16.768, 19.952], [-10.656, 12.016, 19.927], [-13.664, 19.193, 19.571], [-14.385, 14.349, 19.874], [-8.504, 13.273, 23.627], [-3.836, 15.586, 23.627], [-12.239, 15.586, 23.627], [-7.57, 17.9, 23.627], [-15.974, 17.9, 23.627], [-11.305, 20.213, 23.627], [-6.17, 14.43, 27.376], [-7.104, 9.803, 27.376], [-9.905, 16.743, 27.376], [-10.838, 12.116, 27.376], [-13.639, 19.056, 27.376], [-14.573, 14.43, 27.376]]}, "structure_relaxed_by_DFT": {"cell_angstrom": [[5.602, 6.94, 0.0], [-11.204, 6.94, 0.0], [0.0, 0.0, 32.876]], "elements": ["Si", "Si", "Si", "Si", "Si", "Si", "Pt", "Pt", "Pt", "Pt", "Pt", "Pt", "Pt", "Pt", "Pt", "Pt", "Pt", "Pt", "Si", "Si", "Si", "Si", "Si", "Si", "Si", "Si", "Si", "Si", "Si", "Si", "Pt", "Pt", "Pt", "Pt", "Pt", "Pt", "Pt", "Pt", "Pt", "Pt", "Pt", "Pt", "Si", "Si", "Si", "Si", "Si", "Si", "Si", "Si", "Si", "Si", "Si", "Si", "Pt", "Pt", "Pt", "Pt", "Pt", "Pt", "Pt", "Pt", "Pt", "Pt", "Pt", "Pt", "Si", "Si", "Si", "Si", "Si", "Si", "K", "K", "K", "K", "K", "K", "K", "K", "K", "K", "K", "K", "K", "K", "K", "K", "K", "K", "K", "K", "K", "K", "K", "K"], "positions_angstrom": [[-3.781, 9.921, 5.501], [1.821, 2.981, 5.501], [-3.781, 2.981, 5.501], [-10.222, 6.449, 5.5], [0.982, 6.449, 5.5], [-4.62, 6.449, 5.5], [-2.814, 11.982, 6.463], [2.788, 5.042, 6.463], [-2.814, 5.042, 6.463], [-5.586, 8.509, 6.464], [0.016, 1.569, 6.464], [0.016, 8.509, 6.464], [-5.563, 4.416, 6.581], [-5.563, 11.356, 6.581], [0.04, 4.416, 6.581], [-2.838, 7.888, 6.579], [-8.44, 7.888, 6.579], [2.764, 7.888, 6.579], [-1.79, 9.931, 7.358], [-7.392, 9.931, 7.358], [-1.79, 2.991, 7.358], [-6.612, 6.46, 7.358], [4.593, 6.46, 7.358], [-1.009, 6.46, 7.358], [-3.863, 11.59, 8.529], [1.74, 4.65, 8.529], [-3.863, 4.65, 8.529], [-4.541, 8.12, 8.53], [-10.143, 8.12, 8.53], [1.061, 8.12, 8.53], [-8.436, 6.689, 9.333], [2.769, 6.689, 9.333], [-2.833, 6.689, 9.333], [-5.57, 10.158, 9.333], [0.032, 3.218, 9.333], [0.032, 10.158, 9.333], [-5.63, 6.136, 9.599], [-5.63, 13.076, 9.597], [-0.028, 6.136, 9.598], [-2.772, 9.607, 9.599], [-8.374, 9.606, 9.6], [-2.772, 2.667, 9.598], [-7.352, 4.694, 10.475], [-7.353, 11.635, 10.473], [-1.753, 4.696, 10.473], [-1.052, 8.165, 10.475], [-6.654, 8.165, 10.474], [-1.052, 1.225, 10.472], [-9.397, 6.352, 11.655], [1.805, 6.355, 11.654], [-3.796, 6.355, 11.657], [-4.613, 9.822, 11.658], [0.99, 2.882, 11.654], [-4.612, 2.884, 11.657], [-2.767, 8.411, 12.344], [-8.371, 8.411, 12.345], [2.835, 8.413, 12.34], [-5.642, 11.879, 12.338], [-0.039, 4.939, 12.336], [-5.64, 4.941, 12.344], [-0.018, 7.781, 12.581], [-5.621, 7.78, 12.58], [-0.015, 0.84, 12.574], [-2.787, 11.25, 12.579], [2.812, 4.311, 12.577], [-2.788, 4.314, 12.581], [-7.459, 6.411, 13.56], [3.752, 6.415, 13.553], [-1.852, 6.413, 13.564], [-0.953, 9.883, 13.563], [-6.566, 9.878, 13.562], [-0.954, 2.944, 13.558], [-10.439, 12.418, 15.389], [-3.567, 15.848, 15.428], [-14.724, 15.885, 15.424], [-9.122, 15.89, 15.418], [-16.135, 19.3, 15.437], [-10.512, 19.353, 15.449], [-6.27, 14.531, 19.612], [-6.85, 9.85, 19.529], [-10.024, 16.758, 19.918], [-10.696, 12.021, 19.903], [-13.607, 19.205, 19.556], [-14.401, 14.352, 19.851], [-8.497, 13.276, 23.618], [-3.829, 15.59, 23.618], [-12.232, 15.59, 23.618], [-7.563, 17.903, 23.618], [-15.967, 17.903, 23.618], [-11.298, 20.216, 23.618], [-6.163, 14.433, 27.367], [-7.096, 9.806, 27.367], [-9.898, 16.746, 27.367], [-10.831, 12.12, 27.367], [-13.632, 19.06, 27.367], [-14.566, 14.433, 27.367]]}, "work_of_adhesion_is_capped": "The calculated work to part is larger than the metal's own work of cohesion, so the work of adhesion is the latter. The work to part is the interface's, and a margin of under about 0.1 J/m² doesn't settle which would break first.", "notes_on_the_results": {"warnings": ["The first layer's atoms have moved sideways against one another by 1.6 Å in rms, so that layer has turned or rearranged under the rest of the film, and the results are for that structure. In PET-MAD this placing takes 1.16 J/m² to part, against a median of 1.15 for all 16."]}, "run_times": ["search of a film's placings with PET-MAD (96 atoms): 92 s on 16 vCPUs (AMD EPYC).", "r²SCAN+rVV10 relaxation of a slab, 5 runs (24 to 96 atoms): 31 to 560 s each on 16 vCPUs (AMD EPYC, Intel Xeon)."]}